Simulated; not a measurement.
{"material": "amorphous Hf₈₃La₁₂Al₅ oxide", "family": "amorphous high-κ oxides", "design": {"base": "Hf", "second": "La", "second_percent": 12, "third": "Al", "third_percent": 5, "fourth": null, "fourth_percent": 0, "nitrogen": 0}, "nominal_atomic_percent": {"Al": 1.72, "Hf": 28.47, "La": 4.12, "O": 65.69}, "method": "One cell of this glass, which learned potentials quenched from the melt and DFT then relaxed. One cell's values scatter about the glass's. Springs kept the hot anions from pairing. So fast a quench leaves more disorder than a real glass has, and the composition may really crystallise or unmix. VASP then calculated the cells in r²SCAN+rVV10 at one k-point, without spin. A cell counts as relaxed if no force is over 0.15 eV/Å. A learned potential proposes how the ions follow a strain or a field, and directions in which it slides are pinned. That can leave one cell's modulus a fifth too high. The moduli are Voigt's averages, an upper bound. Neighbours are counted within 1.32 times the cation's usual distance to its three nearest anions, and their means are over the cations. The mean bond length averages each kind of bond's median. The formation energy is from the elements' crystals and molecules, whose runs had their own cutoff and k-meshes, with no correction. The electrons' responses are plain r²SCAN's. The spectrum is of independent electrons on a finer mesh, with the empty bands raised by HSE06's shift. Tauc's line is fitted where α is 30,000 to 200,000 per cm, and no gap is given where it ends well below the cells' lowest transitions. The index is at 633 nm, from ε∞ in a finite field, with that spectrum's dispersion.", "check_against_measurements": {"summary": "Against measurements on dense films and bulk glasses of oxides and oxynitrides, this method's mean error, and its root-mean-square error in a change, were: density 1% low and 5% (45 cases); Young's modulus 18% low and 21% (29 cases); index 1% high and 3% (34 cases); dielectric constant κ 3% low and 37% (76 cases); Tauc gap 13% low and 23% (31 cases, and 1 with no value). Over amorphous materials of all sorts, they were 1% high and 2% for 50 bond lengths, and 1% high and 13% for 53 coordination numbers. No formation energy or thermal conductivity was compared.", "properties": {"density": {"bar": "met", "least_change_taken_as_resolved": "12%"}, "Young's modulus": {"bar": "missed, with an error in a change of 21% (23% among films), against a bar of 11% and 64% for predicting no change", "least_change_taken_as_resolved": "26%"}, "refractive index": {"bar": "missed, with an error in a change of 4.1% among films, against a bar of 3.5% and 19% for predicting no change", "least_change_taken_as_resolved": "7%"}, "dielectric constant κ": {"bar": "missed, with an error in a change of 37% (45% among films), against a bar of 15% and 90% for predicting no change", "least_change_taken_as_resolved": "57%"}, "Tauc gap": {"bar": "missed, with an error in a change of 23%, against a bar of 9% and 39% for predicting no change", "least_change_taken_as_resolved": "26%"}, "mean bond length": {"bar": "missed, with an error in a change of 2.7% among films, against a bar of 2% and 22% for predicting no change", "least_change_taken_as_resolved": "4%"}, "mean coordination number": {"bar": "missed, with an error in a change of 13% (15% among films), against a bar of 10% and 69% for predicting no change", "least_change_taken_as_resolved": "17%"}}}, "atoms_in_the_cell": {"Al": 1, "Hf": 29, "La": 5, "O": 67}, "density_g_per_cm3": 8.81, "youngs_modulus_gpa": 130.942, "mean_coordination": 6.486, "mean_bond_length_angstrom": 2.161, "formation_energy_ev_per_atom": -3.728, "static_dielectric_constant": 19.149, "refractive_index": 2.069, "tauc_gap_ev": 5.417, "bulk_modulus_gpa": 109.387, "shear_modulus_gpa": 50.343, "electronic_dielectric_constant": 4.161, "hse06_gap_between_levels_at_gamma_ev": 5.202, "failures": [], "structure_from_the_learned_potential": {"cubic_cell_side_angstrom": 10.984, "positions_angstrom": {"Al": [[6.299, 10.628, 9.386]], "Hf": [[5.261, 4.691, 4.851], [10.496, 0.893, 9.508], [10.935, 4.064, 7.91], [2.169, 3.108, 10.193], [1.531, 9.937, 5.375], [0.329, 2.798, 1.793], [1.046, 10.87, 1.265], [2.977, 2.541, 3.613], [7.083, 7.057, 0.435], [4.645, 10.544, 6.584], [8.077, 6.563, 3.372], [5.858, 2.676, 7.342], [6.575, 1.45, 4.176], [5.173, 4.207, 1.408], [9.158, 8.612, 9.41], [2.213, 1.987, 6.748], [10.797, 7.118, 6.232], [10.628, 4.102, 4.78], [1.686, 7.691, 8.799], [2.347, 5.95, 3.616], [2.388, 8.045, 1.077], [2.833, 5.298, 6.758], [10.014, 0.431, 3.875], [4.204, 6.03, 9.939], [10.686, 8.321, 3.038], [7.995, 10.645, 1.46], [7.841, 2.584, 9.898], [8.154, 3.53, 2.238], [2.706, 10.841, 9.215]], "La": [[7.335, 6.129, 7.799], [5.187, 8.384, 3.999], [8.262, 10.05, 6.525], [4.595, 0.514, 1.465], [10.751, 5.873, 0.318]], "O": [[0.672, 1.817, 0.06], [1.636, 4.035, 0.918], [8.256, 8.91, 0.258], [0.309, 2.913, 6.262], [0.992, 8.004, 4.641], [1.975, 1.146, 4.952], [7.365, 9.44, 8.682], [7.396, 5.402, 1.63], [9.462, 7.401, 4.628], [2.865, 8.895, 9.931], [9.089, 9.727, 3.037], [3.987, 2.688, 1.717], [3.928, 4.685, 3.176], [5.039, 6.202, 0.808], [2.218, 3.787, 8.003], [9.808, 10.335, 8.491], [1.264, 1.576, 8.569], [9.438, 7.056, 1.968], [8.934, 4.718, 3.745], [6.168, 0.801, 6.213], [2.492, 10.803, 7.149], [0.914, 6.016, 7.719], [0.539, 8.858, 1.213], [6.369, 10.615, 2.932], [6.662, 1.359, 8.843], [10.955, 7.731, 9.77], [6.519, 6.218, 4.745], [9.181, 7.763, 7.429], [3.412, 6.656, 8.141], [10.199, 0.619, 1.771], [6.229, 3.583, 3.165], [3.402, 7.484, 2.697], [4.953, 4.654, 6.968], [6.813, 7.817, 2.355], [7.091, 3.913, 8.514], [0.457, 4.282, 9.763], [2.927, 9.958, 1.429], [1.089, 8.554, 7.081], [3.28, 1.296, 10.408], [3.154, 3.547, 5.457], [5.998, 9.129, 6.091], [3.555, 9.697, 5.062], [7.813, 1.563, 2.448], [4.564, 1.383, 3.946], [6.007, 6.85, 9.568], [6.321, 10.74, 0.154], [9.766, 5.11, 6.537], [1.056, 6.689, 2.244], [0.91, 10.502, 10.195], [10.143, 2.503, 3.571], [1.231, 3.98, 3.421], [4.713, 10.342, 8.622], [4.092, 4.116, 10.345], [9.587, 2.654, 8.743], [2.336, 6.542, 10.636], [3.728, 6.284, 5.176], [6.768, 3.195, 0.506], [8.345, 0.773, 4.935], [8.517, 6.576, 9.974], [6.524, 3.184, 5.535], [8.744, 0.91, 10.657], [4.096, 1.767, 7.427], [10.543, 10.483, 5.624], [0.75, 10.195, 3.38], [1.814, 1.457, 2.351], [9.649, 3.692, 0.938], [1.104, 5.57, 5.3]]}}, "structure_relaxed_by_dft": {"cubic_cell_side_angstrom": 10.952, "positions_angstrom": {"Al": [[6.276, 10.603, 9.375]], "Hf": [[5.249, 4.656, 4.845], [10.469, 0.887, 9.466], [10.886, 4.04, 7.881], [2.169, 3.098, 10.159], [1.537, 9.895, 5.353], [0.314, 2.792, 1.765], [1.053, 10.833, 1.252], [2.95, 2.544, 3.596], [7.079, 7.048, 0.436], [4.636, 10.533, 6.553], [8.044, 6.55, 3.372], [5.865, 2.669, 7.343], [6.564, 1.449, 4.176], [5.147, 4.217, 1.405], [9.12, 8.581, 9.369], [2.208, 1.98, 6.714], [10.766, 7.095, 6.211], [10.582, 4.084, 4.766], [1.686, 7.667, 8.768], [2.323, 5.937, 3.609], [2.381, 8.014, 1.062], [2.825, 5.284, 6.742], [10.009, 0.436, 3.867], [4.197, 6.035, 9.909], [10.656, 8.288, 3.021], [7.976, 10.61, 1.469], [7.838, 2.592, 9.897], [8.121, 3.518, 2.229], [2.708, 10.813, 9.182]], "La": [[7.278, 6.13, 7.716], [5.151, 8.319, 4.015], [8.237, 10.037, 6.498], [4.581, 0.516, 1.501], [10.721, 5.868, 0.29]], "O": [[0.672, 1.802, 0.046], [1.633, 4.031, 0.916], [8.252, 8.886, 0.258], [0.3, 2.893, 6.237], [1.011, 7.949, 4.616], [1.928, 1.144, 4.916], [7.341, 9.423, 8.662], [7.334, 5.384, 1.643], [9.436, 7.382, 4.613], [2.882, 8.855, 9.907], [9.065, 9.704, 3.048], [3.974, 2.683, 1.722], [3.924, 4.684, 3.163], [5.013, 6.22, 0.806], [2.208, 3.769, 7.974], [9.786, 10.297, 8.45], [1.277, 1.566, 8.542], [9.383, 7.036, 1.947], [8.903, 4.709, 3.732], [6.198, 0.797, 6.226], [2.483, 10.774, 7.112], [0.908, 5.998, 7.704], [0.536, 8.825, 1.196], [6.345, 10.59, 2.968], [6.633, 1.366, 8.86], [10.92, 7.716, 9.723], [6.512, 6.198, 4.781], [9.13, 7.725, 7.39], [3.416, 6.64, 8.111], [10.171, 0.605, 1.76], [6.211, 3.553, 3.178], [3.383, 7.45, 2.689], [4.946, 4.632, 6.96], [6.786, 7.81, 2.363], [7.099, 3.911, 8.497], [0.46, 4.261, 9.729], [2.924, 9.923, 1.41], [1.096, 8.529, 7.05], [3.275, 1.292, 10.386], [3.144, 3.548, 5.439], [5.976, 9.102, 6.082], [3.553, 9.695, 5.022], [7.789, 1.551, 2.438], [4.544, 1.402, 3.987], [6.001, 6.852, 9.534], [6.293, 10.682, 0.178], [9.723, 5.097, 6.514], [1.03, 6.663, 2.235], [0.914, 10.459, 10.15], [10.106, 2.503, 3.534], [1.221, 3.969, 3.407], [4.701, 10.318, 8.592], [4.083, 4.117, 10.325], [9.564, 2.634, 8.705], [2.309, 6.512, 10.589], [3.717, 6.261, 5.163], [6.73, 3.178, 0.526], [8.355, 0.813, 4.928], [8.504, 6.549, 9.956], [6.536, 3.183, 5.541], [8.723, 0.901, 10.628], [4.097, 1.746, 7.375], [10.521, 10.427, 5.607], [0.762, 10.145, 3.358], [1.8, 1.459, 2.33], [9.587, 3.665, 0.887], [1.086, 5.538, 5.295]]}}, "run_times": ["melt and quench on the learned potential PET-MAD-S 1.6 (with VASP's single points, to correct its pressure), 6 runs (99 to 102 atoms): 7,175 to 9,389 s each on 4 vCPUs (AMD EPYC, Intel Xeon).", "r²SCAN+rVV10 relaxation in VASP, 6 runs (99 to 102 atoms): 405 to 2,975 s each on 16 vCPUs (AMD EPYC, Intel Xeon).", "r²SCAN response to a field in VASP, 4 runs (99 to 102 atoms): 2,500 to 3,581 s each on 16 vCPUs (AMD EPYC).", "r²SCAN+rVV10 force constants in VASP, 4 runs (99 to 102 atoms): 1,033 to 2,432 s each on 16 vCPUs (AMD EPYC).", "r²SCAN+rVV10 elastic constants in VASP, 6 runs (99 to 102 atoms): 1,447 to 4,260 s each on 16 vCPUs (AMD EPYC, Intel Xeon).", "HSE06 levels in VASP, 4 runs (99 to 102 atoms): 235 to 477 s each on 16 vCPUs (AMD EPYC, Intel Xeon).", "r²SCAN optical spectrum in VASP, 4 runs (99 to 102 atoms): 924 to 1,532 s each on 16 vCPUs (AMD EPYC)."]}